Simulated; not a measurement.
{"formula": "YBe2B4O8(BO3)", "space_group": "Pna2_1", "property": "relaxed structure and formation energy", "method": {"name": "r²SCAN", "program": "dft", "known_error": "On oxides and halides in our tests, it missed measured formation enthalpies by 0.07 eV per atom and volumes by 1% on average. Its competing phases and elements may have used any of our builds. Put on one zero, their energies agreed within 0.13 meV per atom in nine of ten, but about one magnetic run in fifty ended in another state."}, "notes": ["A learned potential took the relaxation's first steps, and DFT finished it. No distortion of lower symmetry was looked for, except any that an order of spins or orbitals brings, so the crystal may be unstable against one.", "The hull is built from a list of measured and predicted phases of these elements, in the same method. Most of those were relaxed by a learned potential and then loosely by DFT, which in a few left the potential's cell as it was.", "In our tests the cohesive energies of 22 transition metals missed by 0.4 eV per atom on average, and a compound carries its elements' errors in proportion.", "A label such as Be1 counts that element's sites, in the structure's order.", "Our list of phases has no other structure of this formula, so none was compared.", "The gap in r²SCAN is typically 20 to 30% too narrow, by our tests."], "structure": {"cell": {"a": 25.601, "b": 4.331, "c": 6.664}, "sites": [["Y", "4a", 0.0805, 0.1363, -0.0005], ["Be", "4a", 0.2067, 0.3364, 0.1381], ["Be", "4a", 0.2092, 0.8339, 0.9144], ["B", "4a", 0.002, 0.4634, 0.4078], ["B", "4a", 0.0566, 0.9754, 0.4282], ["B", "4a", 0.1292, 0.8552, 0.658], ["B", "4a", 0.1303, 0.6268, 0.3273], ["B", "4a", 0.2483, 0.8219, 0.2789], ["O", "4a", 0.0094, 0.78, 0.4399], ["O", "4a", 0.0429, 0.2785, 0.3472], ["O", "4a", 0.0474, 0.6296, 0.9399], ["O", "4a", 0.0827, 0.0083, 0.6217], ["O", "4a", 0.0924, 0.8441, 0.2797], ["O", "4a", 0.146, 0.4211, 0.1882], ["O", "4a", 0.1502, 0.6493, 0.5213], ["O", "4a", 0.1504, 0.9158, 0.8399], ["O", "4a", 0.2166, 0.9711, 0.1437], ["O", "4a", 0.2204, 0.4721, 0.9125], ["O", "4a", 0.248, 0.5069, 0.28]], "relaxed_in": "r²SCAN", "before_relaxation": {"source": "a measured one from the Crystallography Open Database", "space_group": "Pna2_1", "cell": {"a": 25.612, "b": 4.33, "c": 6.655}, "sites": [["Y", "4a", 0.0802, 0.1363, 0], ["Be", "4a", 0.2069, 0.332, 0.142], ["Be", "4a", 0.209, 0.8311, 0.9158], ["B", "4a", 0.0016, 0.4615, 0.4064], ["B", "4a", 0.0563, 0.9746, 0.4271], ["B", "4a", 0.1293, 0.8553, 0.6602], ["B", "4a", 0.1299, 0.6257, 0.3261], ["B", "4a", 0.2486, 0.8177, 0.2818], ["O", "4a", 0.0091, 0.7808, 0.4406], ["O", "4a", 0.043, 0.2777, 0.3457], ["O", "4a", 0.0475, 0.6301, 0.9395], ["O", "4a", 0.0831, 0.0073, 0.6226], ["O", "4a", 0.0922, 0.8436, 0.2785], ["O", "4a", 0.1456, 0.4176, 0.1864], ["O", "4a", 0.1504, 0.6474, 0.521], ["O", "4a", 0.1503, 0.9152, 0.8399], ["O", "4a", 0.2164, 0.9655, 0.145], ["O", "4a", 0.2204, 0.4683, 0.9124], ["O", "4a", 0.2481, 0.5029, 0.2822]]}}, "values": {"formation_energy_eV_per_atom": -2.887, "energy_above_hull_meV_per_atom": 0, "cohesive_energy_eV_per_atom": 6.78, "band_gap_eV": 6.0, "gap_is_direct": false, "least_direct_gap_eV": 6.01, "density_g_per_cm3": 3.03, "volume_Å3_per_atom": 9.72, "magnetic_order": "none", "dimensions_of_bonding": 3, "is_polar": true, "nearest_neighbours_Å": {"B–O": 1.34, "Be–O": 1.59, "Y–O": 2.28}, "neighbours": {"Y": "8 O at 2.28 to 2.58 Å", "Be1 and Be2": "4 O at 1.59 to 1.65 Å [BeO₄ tetrahedron, angles 104 to 114°]", "B1, B3, B4 and B5": "3 O at 1.34 to 1.40 Å", "B2": "4 O (3 at 1.46 and 1 at 1.48 Å)", "O1, O2 and O4": "2 B at 1.38 to 1.48 Å (120 to 132° apart) and 1 Y at 2.36 to 2.58 Å", "O3": "1 B at 1.34 Å and 2 Y at 2.33 and 2.39 Å", "O5": "2 B at 1.39 and 1.46 Å (123° apart) and 1 Y at 2.28 Å", "O6 and O8": "1 B at 1.35 Å, 1 Be at 1.62 to 1.63 Å and 1 Y at 2.29 to 2.43 Å", "O7": "2 B at 1.38 and 1.39 Å (121° apart)", "O9, O10 and O11": "1 B at 1.36 to 1.37 Å and 2 Be at 1.59 to 1.65 Å"}, "shortest_distances_of_other_pairs_Å": {"Be–Be": 2.62, "Y–B": 2.8, "Y–Be": 3.47}, "lowest_mixture_of_other_formulas": [{"formula": "BeB2O4", "space_group": "R-3", "share_of_atoms": 0.737, "formation_energy_eV_per_atom": -2.705, "structure_is_from": "our own calculations"}, {"formula": "YBO3", "space_group": "Cmcm", "share_of_atoms": 0.263, "formation_energy_eV_per_atom": -3.377, "structure_is_from": "the Materials Project"}], "energy_above_that_mixture_meV_per_atom": -5}, "measured": ["Measured at an unlisted temperature: a = 25.612 Å, b = 4.330 Å and c = 6.655 Å (Yan et al., Inorganic Chemistry, 2014; COD 4337281). The relaxed volume is 0.1% larger. In the measured cell, the relaxed fractional coordinates put every atom within 0.04 Å of its measured place.", "Measured: volume 9.71 Å³/atom (293 K, diffraction)."], "notes_on_the_results": {"notes": ["Through its 8 O, Y shares edges with 3 B, and corners with 2 Y, 2 Be and 6 B. Through its 4 O, each Be shares corners with 1 Y, 3 Be (Be–O–Be 108 to 125°) and 4 B. Through its 3 to 4 O, each B shares an edge with 0 to 1 Y, and corners with 0 to 2 Y, 0 to 6 Be and 0 to 4 B (B–O–B 120 to 132°).", "The formation energy is relative to hcp Y (ferromagnetic in r²SCAN, unlike the real metal; the moments lower that metal by about 40 meV per Y atom), hcp Be, α-rhombohedral B and O₂ molecules.", "The relaxed crystal is itself among the listed phases, one from the Materials Project, and the Materials Project or the COD lists a sample in its space group.", "No moments survive from a start with parallel spins.", "The band gap is indirect, from a point near k = (0, 0, 0.2) to Γ. At their nearest, the two edges' k-points lie 0.19 Å⁻¹ apart. The least direct gap lies at Γ. Here k is in the reciprocal axes of the conventional cell."]}, "run_times": {"relaxation_and_ground_state": ["The learned potential PET-MAD, first guess at the structure, which DFT may not use (76 atoms): 21 s on 4 vCPUs (Intel Xeon).", "r²SCAN single point, 2 runs (76 atoms): 17 s (48 k-points) and 19 s (18 k-points, spin-polarised) on 16 vCPUs (AMD EPYC).", "r²SCAN relaxation (76 atoms, 18 k-points, 6 steps): 29 s on 16 vCPUs (Intel Xeon).", "r²SCAN single point with band energies, 2 runs (76 atoms, 18 k-points): 23 s (bands at 15 k-points) and 38 s (bands at 52 k-points) on 16 vCPUs.", "Together these used 35 vCPU-minutes."]}}